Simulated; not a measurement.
{"formula": "PbNi2GeO6", "space_group": "R3", "property": "refractive index and optical absorption", "method": {"name": "r²SCAN+U by independent particles, moved to HSE06's gap, without excitons, local fields, phonons or spin–orbit coupling", "program": "dft", "known_error": "We have no test on magnets, and in our tests on 54 other crystals with direct gaps over 1.2 eV, it missed the refractive index measured below the gap by 3% on average."}, "notes": ["The onsets share the error of HSE06's gap. In our tests on 44 magnetic insulators of 3d metals, HSE06 missed the measured gap, mostly an edge of absorption, by 0.7 eV on average, and was usually too wide.", "The remaining notes are on the crystal's structure and ground state.", "In our tests on oxides of divalent Mn or Ni, the gap in r²SCAN with a U was mostly too narrow, by up to 1.8 eV.", "r²SCAN+U can choose the wrong magnetic order, or give one to a crystal that really has none."], "caution": "Some of these results are doubtful; see the notes after them.", "values": {"refractive_index_at_long_wavelengths": 2.31, "electronic_permittivity": 5.32, "refractive_index_at_589_nm": 2.51, "refractive_index_at_589_nm_by_polarisation": {"across c": 2.52, "along c": 2.49}, "birefringence_at_long_wavelengths": 0.054, "birefringence_at_589_nm": 0.033, "abbe_number": null, "onset_of_direct_absorption_at_1_per_μm_eV": 1.89, "onset_above_band_gap_eV": 0.29, "onset_of_direct_absorption_at_10_per_μm_eV": 2.93, "direct_absorption_at_589_nm_per_μm": 1.8, "efficiency_of_an_ideal_solar_cell_0.5_μm_thick_by_direct_absorption_percent": 21.5}, "structure": {"cell": {"a": 5.175, "c": 13.826}, "sites": [["Pb", "3a", 0, 0, 0], ["Ni", "3a", 0, 0, 0.208], ["Ni", "3a", 0, 0, 0.7152], ["Ge", "3a", 0, 0, 0.509], ["O", "9b", 0.0012, 0.3566, 0.7816], ["O", "9b", 0.0601, 0.6849, 0.2724]], "relaxed_in": "r²SCAN+U (U = 2.4 eV on Ni)", "starting_structure": "a calculated one from the Alexandria database"}, "ground_state": {"method": "r²SCAN+U", "program": "dft", "energy_above_hull_meV_per_atom": 65, "magnetic_order": "ferrimagnetic"}, "notes_on_the_results": {"notes": ["Every transition is moved up by 0.83 eV, which makes the least direct gap 1.65 eV, as in HSE06. The band gap in HSE06 is 1.60 eV, and without phonons nothing is absorbed between the two.", "The transition across r²SCAN+U's least direct gap, at Γ, is weak: its Kane energy 2|p|²/m is 0.37 eV, as a mean over polarisations (0.55 across c and 0.00 along c). That is summed over the 2 transitions within about 0.03 eV of the lowest. The first transition at that point whose mean Kane energy is 1 eV or more lies 0.78 eV higher.", "Some polarisation reaches 1 per μm at 1.85 eV, and at 2.06 eV all of them do, a spread of 0.22 eV. By axis, it is first reached at 1.85 eV across c and 2.06 eV along c.", "Up to 9 eV, the mean ε₂, smoothed by 0.1 eV, has peaks of 3.5 at 3.6 eV, 3.6 at 4.4 eV, 3.6 at 5.4 eV and 3.9 at 6.8 eV.", "Light of 589 nm lies above the direct gap, so the index there is the real part of a complex one, which we haven't tested and which can change fast with the wavelength. The mean index rises by 0.1490 from 656 to 486 nm, for an Abbe number of 10.1, which doesn't count, since the crystal absorbs at or near those wavelengths.", "Sunlight (AM1.5G) offers 25.4 mA/cm² above the band gap of 1.60 eV, of which a film 500 nm thick on a mirror, with no reflection at its front, absorbs 18.1. With only the radiative loss of a perfect absorber with that gap, a film's efficiency would be 21.5%. That is as uncertain as the absorption near the edge.", "The shift exceeds the gap that it corrects, so the strength of the absorption near the edge is uncertain. Where that absorption is strong, the index is uncertain too, even at long wavelengths. In a magnet one shift for all transitions is crude, and those within an ion's own shell, which colour many such crystals, are missing. If p, d or f levels of Pb form a band edge, spin–orbit coupling mixes them, which can brighten a weak or forbidden transition, though not one that parity forbids, and can shrink the spread between polarisations.", "The remaining notes are on the crystal's structure and ground state.", "Its opposed Ni moments are equal, as in an antiferromagnet, and it counts as ferrimagnetic only because no symmetry relates their sites."]}, "run_times": {"this_property": ["HSE06 single point with band energies (10 atoms, 4×4×4 k-mesh, bands at 2 k-points, spin-polarised): 27 s on 16 vCPUs (Intel Xeon).", "r²SCAN+U single point with independent-particle optics (10 atoms, 392 k-points, 86 bands, k·p interpolation between the k-points, spin-polarised): 3.2 min on 4 vCPUs (Intel Xeon).", "r²SCAN+U single point with independent-particle optics (10 atoms, 392 k-points, 1 k-point for the optics, 23 empty bands, spin-polarised): 1.8 min on 4 vCPUs (Intel Xeon).", "Together these used 27 vCPU-minutes."]}}